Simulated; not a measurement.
{"property": "energy of a planar fault", "host": "SiC", "host_structure": "zinc-blende", "fault": "coherent twin boundary on (1 1 1)", "condition": "2×10²⁰ free holes per cm³", "series": ["The coherent twin boundary on (1 1 1) in zinc-blende SiC, by free carriers"], "definition": "The energy is the excess over the perfect crystal, for each unit of the fault's area. The twin is a rotated one, which keeps the crystal's polarity. A negative energy means that the faulted crystal lies below the perfect one. The carriers have a uniform background of opposite charge in place of dopants, in the neutral crystal's lattice. The smearing weakens their binding, and a deep level can draw only on the carriers of this short cell.", "method": "r²SCAN, with plane waves and PAW, in a periodic cell of 56 atoms with no vacuum, and two boundaries in its 70 Å. The stacking defines the structure, so none was searched for. The atoms and the cell relaxed along the normal, keeping the threefold symmetry. The plane waves faded out smoothly about a cutoff of 390 eV, with Gaussian smearing of 0.1 eV, and energies are taken to zero width. It was relaxed on 17×17×1 k-points, and its energy is on 33×33×2. The DFT code's search for lower electronic states ran on each final structure, and included magnetic ones. HSE06, PBEsol and LDA repeated it as single points on r²SCAN's structures, at 390, 390 and 390 eV. The structures were scaled by 1.000 for PBEsol and 0.994 for LDA, which brings the pure host to that functional's own volume. HSE06 took the coarser mesh, and its energies add r²SCAN's change from that to the finer one. There is no spin–orbit coupling, and no vibration or temperature. Neighbours are listed out to 2.30 Å, or to 1.22 times the nearest one's distance if that is more.", "known_errors": "Against measured intrinsic, I2 and single Shockley faults in 20 semiconductors, the median error was 10% (6 mJ/m²) in r²SCAN, 11% in HSE06, 18% in PBEsol and 29% in LDA. r²SCAN missed by a factor of 1.7 to 4.6 in ZnO, where it was low, and in GaN, InN, BeO, ZnS and ZnSe, where it was high. Other stackings' energies weren't checked. Cells half as long again moved 14 faults' energies by 1.2 mJ/m² (0.5%) on average, and at most by 9 (2.5%). The effect of strain or of carriers hasn't been checked against measurements.", "fault_energy_mJ_per_m2": {"r2SCAN": -3.1, "HSE06": -7.3, "PBEsol": -14.8, "LDA": -14.1}, "agreement": "The methods agree on the sign. They span 11.7, or 119% of their mean size.", "at_the_fault_r2SCAN": {"energy_for_each_cell_of_the_plane_meV": -1.6, "area_of_that_cell_ang2": 8.22, "on_the_coarser_mesh_mJ_per_m2": -3.0, "expansion_along_the_normal_ang": 0.009, "layers_by_cubic_or_hexagonal_stacking": "ccccccchccccccccccccchcccccc", "nearest_inequivalent_atoms": [{"element": "C", "height_ang": -4.09, "stacking": "cubic", "neighbours_ang": "4 Si at 1.886", "bader_charge_e": -2.88}, {"element": "Si", "height_ang": -3.47, "stacking": "cubic", "neighbours_ang": "4 C at 1.886", "bader_charge_e": 2.89}, {"element": "C", "height_ang": -1.58, "stacking": "cubic", "neighbours_ang": "4 Si at 1.888", "bader_charge_e": -2.89}, {"element": "Si", "height_ang": -0.95, "stacking": "hexagonal", "neighbours_ang": "3 C at 1.888, 1 C at 1.893", "bader_charge_e": 2.88}, {"element": "C", "height_ang": 0.95, "stacking": "hexagonal", "neighbours_ang": "3 Si at 1.886, 1 Si at 1.893", "bader_charge_e": -2.88}, {"element": "Si", "height_ang": 1.57, "stacking": "cubic", "neighbours_ang": "4 C at 1.886", "bader_charge_e": 2.9}, {"element": "C", "height_ang": 3.46, "stacking": "cubic", "neighbours_ang": "4 Si at 1.886", "bader_charge_e": -2.88}, {"element": "Si", "height_ang": 4.09, "stacking": "cubic", "neighbours_ang": "4 C at 1.886", "bader_charge_e": 2.89}]}, "perfect_crystal_r2SCAN": {"space_group": "F-43m (216)", "unstrained_cell_to_which_the_indices_refer": {"a_ang": 4.356, "b_ang": 4.356, "c_ang": 4.356, "alpha": 90.0, "beta": 90.0, "gamma": 90.0}, "bulk_modulus_at_fixed_shape_and_sites_GPa": 227, "unstrained_gap_eV": 1.72, "atoms": [{"element": "C", "neighbours_ang": "4 Si at 1.886", "bader_charge_e": -2.88}, {"element": "Si", "neighbours_ang": "4 C at 1.886", "bader_charge_e": 2.89}]}, "structure_r2SCAN": {"space_group": "P6_3mc (186)", "cell_ang": [[3.08, 0.0, 0.0], [1.54, 2.668, 0.0], [0.0, 0.0, 70.442]], "atoms_ang": ["Si 0.000 0.000 -0.008", "C 0.000 0.000 1.878", "Si 3.080 1.779 2.507", "C 3.080 1.779 4.393", "Si 1.540 0.889 5.022", "C 1.540 0.889 6.909", "Si 0.000 0.000 7.537", "C 0.000 0.000 9.424", "Si 3.080 1.779 10.052", "C 3.080 1.779 11.939", "Si 1.540 0.889 12.567", "C 1.540 0.889 14.455", "Si 0.000 0.000 15.082", "C 0.000 0.000 16.969", "Si 3.080 1.779 17.601", "C 3.080 1.779 19.494", "Si 0.000 0.000 20.121", "C 0.000 0.000 22.007", "Si 1.540 0.889 22.636", "C 1.540 0.889 24.523", "Si 3.080 1.779 25.152", "C 3.080 1.779 27.038", "Si 0.000 0.000 27.667", "C 0.000 0.000 29.554", "Si 1.540 0.889 30.182", "C 1.540 0.889 32.069", "Si 3.080 1.779 32.698", "C 3.080 1.779 34.584", "Si 0.000 0.000 35.213", "C 0.000 0.000 37.099", "Si 1.540 0.889 37.728", "C 1.540 0.889 39.615", "Si 3.080 1.779 40.243", "C 3.080 1.779 42.130", "Si 0.000 0.000 42.758", "C 0.000 0.000 44.645", "Si 1.540 0.889 45.273", "C 1.540 0.889 47.160", "Si 3.080 1.779 47.789", "C 3.080 1.779 49.676", "Si 0.000 0.000 50.303", "C 0.000 0.000 52.190", "Si 1.540 0.889 52.823", "C 1.540 0.889 54.715", "Si 0.000 0.000 55.342", "C 0.000 0.000 57.228", "Si 3.080 1.779 57.857", "C 3.080 1.779 59.744", "Si 1.540 0.889 60.373", "C 1.540 0.889 62.260", "Si 0.000 0.000 62.888", "C 0.000 0.000 64.775", "Si 3.080 1.779 65.404", "C 3.080 1.779 67.290", "Si 1.540 0.889 67.919", "C 1.540 0.889 69.805"]}, "notes_on_the_results": {"doubts": ["In HSE06 the DFT code warned of excitonic_instability. That is a numerical caution on a cell with little or no gap, and not a finding."]}, "run_times": ["r²SCAN relaxation of the perfect crystal, in the DFT code (2 atoms): 8 s on 8 vCPUs (AMD EPYC).", "r²SCAN relaxation of a fault, with single points of it and of the perfect crystal, in the DFT code (56 atoms): 554 s on 16 vCPUs (AMD EPYC).", "HSE06 single points on r²SCAN's structures, in the DFT code (56 atoms): 535 s on 32 vCPUs (AMD EPYC).", "PBEsol search for the perfect crystal's volume, in the DFT code (2 atoms): 3 s on 8 vCPUs (AMD EPYC).", "PBEsol single points on r²SCAN's structures, in the DFT code (56 atoms): 303 s on 16 vCPUs (AMD EPYC).", "LDA search for the perfect crystal's volume, in the DFT code (2 atoms): 4 s on 8 vCPUs (AMD EPYC).", "LDA single points on r²SCAN's structures, in the DFT code (56 atoms): 315 s on 32 vCPUs (Intel Xeon)."]}